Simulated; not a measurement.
{"formula": "Cu2ZnGeS4", "space_group": "I-42m", "property": "point defect", "of": {"defect": "S vacancy"}, "method": {"name": "HSE06 supercell at one k-point, with the atoms held where r²SCAN left them after a search in PBEsol, and corrected for its size", "program": "VASP 6.6.1, with our DFT code for the band gap and the permittivities, and pydefect 0.10.1 for the correction", "known_error": "Seven anion vacancies' levels were 0.5 eV from measured ones on average."}, "notes": ["Charges from +2 to −4 were calculated, in a supercell of 48 atoms whose images lie 9.9 Å apart. There, at one mean-value k-point, away from Γ, VASP relaxed 19 defect structures with PBEsol, and then, with r²SCAN, the best at each charge that the defect held. A relaxation stops, often at its first step in the second functional, once it is predicted to gain under 4 meV more in the first or 8 meV in the second, and that gain is counted. One that runs out of steps may have up to 50 meV left. The size correction (after Kumagai and Oba) uses a static permittivity of 10.0 to 10.7 by axis.", "The remaining notes are on the crystal's structure and ground state.", "r²SCAN puts Cu's and Ag's filled d levels too high, so such a compound's gap is typically 0.6 to 1.1 eV too narrow, and can close."], "caution": "Some of these results are doubtful; see the notes after them.", "values": {"host_band_gap_eV": 1.64, "stable_charges": [0], "transition_levels": []}, "structure": {"cell": {"a": 5.28, "c": 10.626}, "sites": [["Cu", "4d", 0, 0.5, 0.25], ["Zn", "2a", 0, 0, 0], ["Ge", "2b", 0, 0, 0.5], ["S", "8i", 0.2422, 0.2422, 0.373]], "relaxed_in": "r²SCAN", "starting_structure": "a calculated one from the Materials Project"}, "ground_state": {"method": "r²SCAN", "program": "our DFT code", "energy_above_hull_meV_per_atom": 0, "magnetic_order": "none"}, "notes_on_the_results": {"notes": ["VASP then ran HSE06 on three of the defect's structures and on the perfect cell, with the atoms held. Those are the states that were stable in r²SCAN or might become so, and the hybrid hasn't tested any other charge. The valence-band top is the perfect cell's highest level, moved by r²SCAN's step from its k-point to the true top, and the gap of 1.6 eV is HSE06's by our DFT code.", "The defect is neutral at every Fermi level, with no level found in the gap. No positive state was found to be stable in the gap. No negative state was found to be stable in the gap (though the crossing (0/−2) lies only 0.13 eV inside the conduction band).", "Counting from the valence-band top, the study from r²SCAN's energies, in the same gap, has no level in the gap.", "At a charge of 0, its nearest Ge (at first 2.26 Å away) moves about 0.45 Å inwards, its 2 nearest Cu (at first 2.28 Å away) move about 0.5 Å outwards, and its nearest Zn (at first 2.35 Å away) moves about 0.5 Å outwards.", "Another form of this crystal is 5 meV per atom lower, so this one may be unstable to a distortion that this supercell can't hold."]}, "run_times": {"this_property": ["Our DFT code, r²SCAN single point (8 atoms, 75 k-points): 4 s on 4 vCPUs (AMD EPYC).", "Our DFT code, HSE06 single point with band energies (8 atoms, 5×5×5 k-mesh, bands at 1 k-point): 28 s on 16 vCPUs (AMD EPYC).", "Our DFT code, r²SCAN single point with band energies (8 atoms, 147 k-points, bands at 4 k-points): 6 s on 4 vCPUs (AMD EPYC).", "Our DFT code, r²SCAN DFPT Γ-point phonons, permittivity and Born charges with their ground state (8 atoms, 245 k-points, 2,400-point non-uniform k-mesh for the field's response in a reduced basis): 9.8 min on 16 vCPUs (AMD EPYC).", "pydefect, finite-size charge corrections, 22 runs: 2 to 3 s each on 4 vCPUs (AMD EPYC), summing to 63 s.", "Its runs, timed or not, include those on the perfect crystal, and the semilocal search for the defect's structures."]}}